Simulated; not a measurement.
{"formula": "La6Mg23Sb", "space_group": "Fm-3m", "property": "core-level shift in X-ray photoemission", "of": {"line": "Mg 2p", "reference": "magnesium, in space group 194"}, "method": {"name": "r²SCAN without spin–orbit coupling, with a core electron lifted to the Fermi level on one atom in a supercell of 30 atoms, and the valence electrons relaxed (ΔSCF). Our own script subtracts the reference crystal's result", "program": "VASP 6.6.1", "known_error": "In our tests on 43 lines of metals it missed the measured shifts by 0.3 eV on average, and Pd's and Pt's in intermetallics were about 0.6 too high."}, "notes": ["The sites of Mg are numbered as the structure lists them, and a value without a site is the mean over its atoms.", "A positive shift is a higher binding energy than the reference's. The initial-state part is from the level's depth in the ground state, and the screening part is positive where the hole is screened less well than in the reference. Satellites, vibrations and surfaces are left out.", "The level's depth is from the crystal's own cell, and the screening part from two runs of the supercell with the same settings, with the hole and without. There the hole's atom is a species of its own, and the others may have softer PAW files.", "The reference was calculated at its measured structure."], "structure": {"cell": {"a": 14.712}, "sites": [["La", "24e", 0.2832, 0, 0], ["Mg", "4a", 0, 0, 0], ["Mg", "24d", 0, 0.25, 0.25], ["Mg", "32f", 0.1239, 0.1239, 0.1239], ["Mg", "32f", 0.328, 0.328, 0.328], ["Sb", "4b", 0.5, 0.5, 0.5]], "relaxed_in": "r²SCAN", "starting_structure": "a measured one from the Crystallography Open Database"}, "values": {"binding_energy_from_the_fermi_level_eV": 49.01, "binding_energy_shift_eV": -0.49, "initial_state_part_eV": -0.49, "screening_part_eV": 0.01, "binding_energy_from_the_fermi_level_by_site_eV": {"Mg1": 49.6, "Mg2": 48.84, "Mg3": 49.2, "Mg4": 48.88}, "binding_energy_shift_by_site_eV": {"Mg1": 0.1, "Mg2": -0.66, "Mg3": -0.3, "Mg4": -0.62}, "initial_state_part_by_site_eV": {"Mg1": 0.0, "Mg2": -0.66, "Mg3": -0.32, "Mg4": -0.6}, "screening_part_by_site_eV": {"Mg1": 0.11, "Mg2": 0.0, "Mg3": 0.02, "Mg4": -0.02}, "counted_from": "the Fermi level", "reference_counted_from": "the Fermi level"}, "ground_state": {"method": "r²SCAN", "program": "our DFT code", "energy_above_hull_meV_per_atom": 0, "magnetic_order": "none"}, "run_times": {"this_property": ["VASP, r²SCAN ground state with its core levels, 2 runs: 19 s (2 atoms, 5,733 k-points) and 7.1 min (30 atoms, 5×5×5 k-mesh) on 16 vCPUs (AMD EPYC).", "VASP, r²SCAN ΔSCF core-level binding energy from a ground state and a core-hole run, 5 runs: from 2.1 min (36 atoms, 48 k-points) to 4.5 min (30 atoms, 3×3×3 k-mesh) on 16 vCPUs (AMD EPYC), summing to 16 min.", "Together these used 6.3 vCPU-hours.", "Its runs, timed or not, include those on its reference."]}}